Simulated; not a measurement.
{"material": "amorphous B₅₂P₂₂Al₁₈Li₈ oxide", "nominal_atomic_percent": {"Al": 6.82, "B": 19.7, "Li": 3.03, "O": 62.12, "P": 8.33}, "how_its_cells_were_made": "The learned potential PET-MAD-S 1.6 cooled 6 melts of about 100 atoms (starting temperature 3200 to 3900 K) at 88 to 110 K/ps, with its pressure corrected to DFT's, to 45% of their starting temperature, and then to 300 K in a few ps. VASP, in r²SCAN+rVV10 without spin, then relaxed each glass's atoms and volume at 0 K. Springs kept the hot anions from pairing. So fast a quench leaves more disorder than a real glass has, and the composition may really crystallise or unmix.", "cell": "Number 1 of 6. One cell's values scatter about the glass's.", "atoms_in_the_cell": {"Al": 7, "B": 20, "Li": 3, "O": 62, "P": 8}, "structure": {"method": "A learned potential's quench, last relaxed in r²SCAN+rVV10 by our DFT code.", "cubic_cell_side_angstrom": 10.73, "positions_angstrom": {"Al": [[0.8, 3.74, 5.93], [2.17, 7.91, 8.63], [8.86, 4.56, 1.73], [3.89, 6.23, 10.45], [4.43, 9.37, 10.03], [0.61, 0.3, 9.11], [8.88, 2.11, 8.55]], "B": [[3.23, 10.56, 4.91], [8.82, 2.07, 3.19], [5.24, 3.75, 9.52], [4.26, 4.83, 8.17], [0.65, 3.13, 8.75], [5.18, 5.17, 4.75], [8.67, 10.14, 8.57], [2.84, 8.27, 4.04], [1.9, 4.29, 10.73], [7.2, 6.25, 6.13], [2.38, 2.85, 2.04], [8.16, 7.85, 7.66], [0.49, 7.39, 4.0], [10.34, 6.82, 8.4], [6.21, 0.08, 0.52], [1.86, 1.82, 4.27], [0.4, 7.98, 1.54], [10.26, 6.24, 0.03], [3.25, 4.91, 6.05], [7.64, 3.84, 10.24]], "Li": [[6.34, 10.42, 7.66], [7.88, 7.65, 3.12], [4.85, 2.63, 6.51]], "O": [[3.44, 2.01, 1.7], [9.99, 10.02, 8.71], [2.58, 0.64, 4.07], [4.38, 4.28, 5.43], [3.56, 9.3, 4.53], [2.68, 8.95, 7.28], [3.31, 9.92, 0.56], [3.57, 5.54, 7.26], [8.41, 5.63, 5.81], [7.98, 0.59, 8.71], [3.72, 7.78, 9.59], [0.92, 6.92, 8.13], [4.9, 5.33, 9.3], [5.27, 1.08, 0.31], [0.62, 3.87, 7.64], [1.57, 8.05, 4.48], [3.61, 0.29, 6.19], [9.86, 6.1, 9.47], [1.1, 0.48, 0.15], [6.57, 3.47, 9.42], [9.11, 0.71, 2.92], [0.02, 7.52, 0.35], [8.28, 0.2, 5.65], [5.82, 2.77, 2.16], [0.1, 7.36, 2.71], [8.15, 2.37, 4.38], [8.15, 8.52, 4.88], [5.97, 7.69, 3.01], [4.52, 3.39, 10.71], [6.97, 10.34, 3.59], [10.42, 6.69, 4.88], [10.21, 5.3, 0.96], [4.49, 3.48, 8.23], [7.53, 4.61, 0.61], [6.09, 9.72, 5.89], [1.21, 9.12, 1.59], [1.34, 2.14, 5.45], [6.0, 9.61, 10.7], [4.86, 5.44, 3.44], [9.43, 7.42, 7.58], [2.08, 3.94, 1.31], [2.34, 5.52, 10.33], [2.09, 0.52, 8.13], [6.4, 1.83, 6.11], [1.52, 9.19, 9.73], [1.68, 2.63, 3.18], [6.12, 5.87, 5.41], [10.66, 1.89, 8.73], [4.64, 6.5, 1.23], [3.4, 7.38, 3.16], [7.31, 0.4, 1.29], [9.18, 2.99, 2.34], [4.4, 10.31, 8.48], [8.76, 2.39, 6.79], [10.19, 4.23, 4.89], [8.65, 9.09, 2.08], [7.82, 9.08, 8.19], [7.1, 7.1, 7.17], [2.07, 4.88, 5.51], [8.8, 3.3, 9.79], [1.32, 3.37, 9.91], [8.69, 5.58, 3.31]], "P": [[4.82, 6.83, 2.7], [1.8, 9.88, 0.36], [3.17, 10.37, 7.53], [7.31, 9.73, 5.07], [7.84, 1.73, 5.77], [4.86, 2.38, 1.13], [8.07, 10.4, 2.43], [9.42, 5.5, 4.66]]}}, "density": {"method": "The volume that VASP's r²SCAN+rVV10 gave after the learned potential's quench.", "known_error": "It was 4% from the measured density (root mean square) in 45 oxide glasses and dense films.", "g_per_cm3": 2.24}, "thermal_conductivity": {"method": "Calculated by the harmonic theory of Allen and Feldman, in r²SCAN+rVV10 without spin, by our plane-wave PAW DFT code. That relaxed the cell's atoms again at its volume, to 0.003 eV/Å, and found its force constants by perturbation theory, at 500 eV and Γ. They were interpolated to 4×4×4 wavevectors, with the long-ranged forces of the Born charges. A mode's diffusivity sums its couplings to the others by the heat flux, and we gave that sum's delta function a Gaussian's standard deviation of 1.8 meV, which is four spacings of the lower half of the modes. The modes have Bose–Einstein statistics, and the structure is frozen at every temperature. Anharmonicity, the long free paths of sound waves, any electrons' heat and a film's interfaces are left out.", "known_error": "It usually reads low, and it failed its check on films. For about 55 bulk oxide glasses at room temperature, it gave a median 0.8 of the measured value, and 0.65 to 1.1 for eight in ten. About a quarter of those were measured as diffusivities, which we multiplied by our own heat capacities. For 19 oxide and nitride films the median was 0.8 too, but that range was 0.5 to 1.6, and it predicted the changes between one laboratory's films no better than assuming none. In–Zn and In–Ga–Zn oxides read 0.45 to 0.75, and no oxide of Hf or Zr could be checked. Other temperatures are nearly unchecked, and the cold values can be much lower still, as Si₃N₄'s was at 100 K.", "at_300_k_w_per_m_k": 0.6, "along_x_y_and_z_at_300_k_w_per_m_k": [0.491, 0.58, 0.73], "by_temperature_w_per_m_k": {"100 K": 0.295, "150 K": 0.399, "200 K": 0.482, "250 K": 0.547, "300 K": 0.6, "400 K": 0.681, "500 K": 0.738, "600 K": 0.779}}, "dielectric_response": {"method": "Perturbation theory in r²SCAN+rVV10 by our DFT code, on a shifted 2×2×2 mesh, with the ions' part from the harmonic modes at Γ. One soft mode can dominate that part in a cell.", "known_error": "These weren't themselves checked against measurements. In 356 oxide cells both constants were a median 2% above those of a method in VASP, whose static constant erred by about 25% against measured oxides. That one was 1.6 to 1.8 times too high for five of nine films with much La or Zr, and only 0.4 to 0.6 of the four highest measured constants, those of Nb₂O₅, SrTa₂O₆, LaLuO₃ and a bismuth borate.", "electronic_dielectric_constant": 2.28, "static_dielectric_constant": 4.52, "mean_born_charges_e": {"Al": 2.76, "B": 2.27, "Li": 1.09, "O": -1.53, "P": 3.38}}, "run_times": ["r²SCAN+rVV10 relaxation, perturbation theory with a field and Allen–Feldman sums in our DFT code (100 atoms): 352 s on 16 vCPUs (AMD EPYC)."]}